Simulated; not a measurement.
{"formula": "GdMgNi4", "space_group": "F-43m", "property": "plasma frequency and Fermi velocity", "method": {"name": "r²SCAN", "program": "The DFT code and BoltzTraP2 26.3.1", "known_error": "In our tests on 28 metals, its plasma frequencies missed the measured ones by 13% in the median and were mostly too high, most of all in the magnets Fe and FeSn, at 1.7 and 2.6 times the measured."}, "notes": ["BoltzTraP2 interpolated the bands from 84 irreducible k-points. The sums over the Fermi surface are at 300 K, without spin–orbit coupling. The plasma frequency is Drude's, unscreened. All electrons are taken to have one mean free path λ, which isn't calculated. Correlations that make electrons heavier are left out.", "These are the figures of the magnetic order that is given, and can change much with that order.", "The remaining notes are on the crystal's structure and ground state.", "r²SCAN can choose the wrong magnetic order in a metal."], "values": {"plasma_frequency_eV": 3.5, "rms_fermi_velocity_1e5_m_per_s": 3.7, "resistivity_times_mean_free_path_1e-16_ohm_m2": 15.6, "spin_polarisation_of_current_percent": 27}, "structure": {"cell": {"a": 6.965}, "sites": [["Gd", "4a", 0, 0, 0], ["Mg", "4c", 0.25, 0.25, 0.25], ["Ni", "16e", 0.6235, 0.6235, 0.6235]], "relaxed_in": "r²SCAN", "starting_structure": "a calculated one from the Materials Project"}, "ground_state": {"method": "r²SCAN", "program": "dft", "energy_above_hull_meV_per_atom": 0, "magnetic_order": "ferrimagnetic"}, "notes_on_the_results": {"notes": ["The mean plasma frequency is 2.79 eV for the majority spin and 2.12 eV for the minority spin, which add in squares. In these sums the two spins have 0.37 and 0.11 states per eV and atom, with root-mean-square velocities of 3.37 and 4.60 × 10⁵ m/s. With one relaxation time, the current's spin polarisation is 27%, in favour of the majority spin."]}, "run_times": {"this_property": ["r²SCAN single point with band energies, 2 runs (6 atoms, 1,024 k-points, spin-polarised): 18 s (bands at 45 k-points) and 25 s (bands at 84 k-points) on 4 vCPUs (AMD EPYC).", "r²SCAN single point with band energies (6 atoms, 1,024 k-points, bands at 320 k-points, spin-polarised): 21 s on 16 vCPUs (AMD EPYC).", "BoltzTraP2, band interpolation and Boltzmann transport, 2 runs (6 atoms, 13 bands): 8 s (45 irreducible k-points) and 9 s (84 irreducible k-points) on 4 vCPUs (AMD EPYC).", "Together these used 9.6 vCPU-minutes."]}}